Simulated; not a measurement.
{"formula": "LuNi4Au", "space_group": "F-43m", "property": "surface energy and work function", "of": {"face": "(1 0 0)", "termination": "half a plane of Au, with 2 Ni at 0.86 Å beneath it as cut"}, "method": {"name": "r²SCAN on a slab", "program": "dft", "known_error": "In our r²SCAN tests on four faces of Fe and Ni, work functions were 0.25 to 1.0 eV too low, and Fe's mean surface energy matched measurement; other magnets' are untested."}, "notes": ["The slab was started in the crystal's magnetic order, and no other was tried at the face.", "The surface stress is rough: in our test on one face of a metal, it went from 0.8 to 1.9 N/m with the mesh and the thickness.", "The moments are sizes, for each element's outermost atoms, however deep those lie. Each is within a sphere whose radius is about 0.4 of its atom's shortest bond, so a change in that bond at the face changes the value by that alone.", "The cut leaves half of one plane on each side, and a face that ends in a whole plane can have very different values.", "The cut breaks 25.5 Ni–Au (2.84 Å), 17.0 Lu–Ni (2.84 Å), 17.0 Ni–Ni (2.44 Å) and 8.5 Lu–Au (2.97 Å) bonds per nm², for the two new faces together.", "The slab is bare and stoichiometric. A learned potential (PET-OMat) chose its cut and starting positions, from which r²SCAN relaxed it. A reconstruction may have been missed, and no other thickness was tried.", "The values leave out spin–orbit coupling."], "caution": "The crystal's structure or ground state is in some doubt; see the notes after the results.", "values": {"surface_energy_J_per_m2": 2.05, "work_function_eV": 4.73, "tensile_surface_stress_averaged_over_directions_N_per_m": 1.3, "outer_atoms_move_out_from_slab_middle_A": {"Au": -0.22}, "moment_within_spheres_of_topmost_atoms_μB": {"Ni": 0.54}, "their_moment_within_spheres_in_the_crystal_μB": {"Ni": 0.39}}, "structure": {"cell": {"a": 6.855}, "sites": [["Lu", "4a", 0, 0, 0], ["Ni", "16e", 0.6242, 0.6242, 0.6242], ["Au", "4c", 0.25, 0.25, 0.25]], "relaxed_in": "r²SCAN", "starting_structure": "a calculated one from the Materials Project", "slab": {"atoms": 36, "thickness_A": 10.3, "surface_cell": {"a": 6.86, "b": 6.86, "gamma": 90.0}}}, "ground_state": {"method": "r²SCAN", "program": "dft", "energy_above_hull_meV_per_atom": 4, "magnetic_order": "ferromagnetic"}, "notes_on_the_results": {"notes": ["Another cut of this face gives 2.11 J/m², as the mean of its two sides.", "The remaining notes are on the crystal's structure and ground state.", "DFT often gives a metal weak moments that the real one lacks, so this one's may not be real."]}, "run_times": {"this_property": ["The learned potential PET-OMat, first guess at the structure, which DFT may not use (6 atoms): 9 s on 4 vCPUs (Intel Xeon).", "The learned potential PET-OMat, screening and relaxations of candidate slabs, 3 runs (at most 96 atoms): from 52 s (1 face) to 1.7 min (7 faces) on 16 vCPUs, summing to 3.5 min.", "r²SCAN relaxation in a fixed cell, 5 runs (spin-polarised, cell with vacuum): from 37 s (18 atoms, 64 k-points, 4 steps) to 2.4 min (30 atoms, 48 k-points, 4 steps) on 16 vCPUs (AMD EPYC), summing to 8.4 min.", "r²SCAN single point, 7 runs (spin-polarised): from 36 s (18 atoms, 144 k-points, cell with vacuum) to 3.4 min (30 atoms, 96 k-points, cell with vacuum) on 16 vCPUs (AMD EPYC), summing to 15 min.", "r²SCAN single point, 2 runs (6 atoms, spin-polarised): 2.0 min (2,736 k-points) and 2.2 min (2,448 k-points) on 4 vCPUs (AMD EPYC).", "Together these used 7.6 vCPU-hours.", "These runs were for 5 cuts of its faces together."]}}